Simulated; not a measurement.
{"formula": "MgCdO2", "space_group": "R-3m", "property": "relaxed structure and formation energy", "method": {"name": "r²SCAN", "program": "dft", "known_error": "On oxides and halides in our tests, it missed measured formation enthalpies by 0.07 eV per atom and volumes by 1% on average. Its competing phases and elements may have used any of our builds. Put on one zero, their energies agreed within 0.13 meV per atom in nine of ten, but about one magnetic run in fifty ended in another state."}, "notes": ["A learned potential took the relaxation's first steps, and DFT finished it. No distortion of lower symmetry was looked for, except any that an order of spins or orbitals brings, so the crystal may be unstable against one.", "The hull is built from a list of measured and predicted phases of these elements, in the same method. Most of those were relaxed by a learned potential and then loosely by DFT, which in a few left the potential's cell as it was.", "The formation energy is relative to hcp Mg, hcp Cd and O₂ molecules.", "The gap of an oxide of Zn, Cd, In or tetravalent Sn in r²SCAN is often half the real one."], "structure": {"cell": {"a": 3.139, "c": 15.717}, "sites": [["Mg", "3a", 0, 0, 0], ["Cd", "3b", 0, 0, 0.5], ["O", "6c", 0, 0, 0.2604]], "relaxed_in": "r²SCAN", "before_relaxation": {"source": "a calculated one from the Open Quantum Materials Database", "space_group": "R-3m", "cell": {"a": 3.148, "c": 15.743}, "sites": [["Mg", "3a", 0, 0, 0], ["Cd", "3b", 0, 0, 0.5], ["O", "6c", 0, 0, 0.2614]]}}, "values": {"formation_energy_eV_per_atom": -2.056, "energy_above_hull_meV_per_atom": 59, "cohesive_energy_eV_per_atom": 4.17, "band_gap_eV": 2.06, "gap_is_direct": false, "least_direct_gap_eV": 2.51, "density_g_per_cm3": 6.27, "volume_Å3_per_atom": 11.18, "magnetic_order": "none", "dimensions_of_bonding": 3, "is_polar": false, "nearest_neighbours_Å": {"Mg–O": 2.14, "Cd–O": 2.34}, "neighbours": {"Mg": "6 O at 2.14 Å [MgO₆ octahedron, angles 86 to 94°]", "Cd": "6 O at 2.34 Å and 6 Cd at 3.14 Å [CdO₆ octahedron, angles 84 to 96°]", "O": "3 Mg at 2.14 Å and 3 Cd at 2.34 Å"}, "shortest_distances_of_other_pairs_Å": {"Mg–Mg": 3.14, "Mg–Cd": 3.19}, "lowest_mixture_of_other_formulas": [{"formula": "CdO", "space_group": "Fm-3m", "share_of_atoms": 0.5, "formation_energy_eV_per_atom": -1.257, "structure_is_from": "the Materials Project"}, {"formula": "MgO", "space_group": "Fm-3m", "share_of_atoms": 0.5, "formation_energy_eV_per_atom": -2.973, "structure_is_from": "the Materials Project"}], "energy_above_that_mixture_meV_per_atom": 59}, "notes_on_the_results": {"notes": ["Through its 6 O, Mg shares edges with 6 Mg and 6 Cd, and corners with 6 Cd. Through its 6 O, Cd shares edges with 6 Mg and 6 Cd, and corners with 6 Mg.", "Another structure of this formula, one built by analogy with a form of CaCdO₂, in space group P4/mmm, lies 92 meV per atom above the crystal.", "The relaxed crystal is itself among the listed phases, one from OQMD.", "No moments survive from a start with parallel spins.", "The band gap is indirect, from a point near k = (0.19, 0.19, 0) to Γ. The least direct gap lies at Γ. Here k is in the reciprocal axes of the conventional cell."]}, "run_times": {"relaxation_and_ground_state": ["The learned potential PET-MAD, first guess at the structure, which DFT may not use (4 atoms): 13 s on 4 vCPUs (Intel Xeon).", "r²SCAN single point, 2 runs (4 atoms): 5 s (256 k-points, spin-polarised) and 5 s (864 k-points) on 4 vCPUs.", "r²SCAN relaxation (4 atoms, 256 k-points, 6 steps): 8 s on 4 vCPUs (Intel Xeon Platinum 8259CL).", "r²SCAN single point with band energies, 2 runs (4 atoms, 256 k-points): 3 s (bands at 33 k-points) and 18 s (bands at 151 k-points) on 4 vCPUs (AMD EPYC).", "Together these used 3.5 vCPU-minutes."]}}